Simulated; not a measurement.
{"material": "amorphous Nb₀.₅Si₀.₅O₁.₉₃N₀.₂₁ on GaN", "family": "amorphous insulators on GaN and silicon carbide", "design": {"channel": "GaN", "host": "Si", "guest": "Nb", "share": 0.5, "nitrogen": 0.1}, "what": "one periodic stack of amorphous Nb₀.₅Si₀.₅O₁.₉₃N₀.₂₁ and GaN(0001), with two interfaces", "formula": "Ga120Nb18H18N128O78Si18", "method": "Quenched from the melt with the learned potential PET-MAD, and partly relaxed in r²SCAN with the channel's inner planes held. The barriers use this stack's line-up, HSE06 edges for the channel, and dielectric-dependent PBE0 edges for the vibrating glass. The channel is two mirrored halves, whose backs are capped with hydrogen and face each other across a gap.", "check_against_measurements": {"summary": "Barriers for holes were compared with 18 photoemission values from three groups, mostly of simple oxides on GaN. A change of insulator within one group's values was 0.63 eV off, against 1.03 eV for predicting no change, but among the metal oxides alone it was hardly better than predicting no change. Barriers for electrons failed the same check (1.6 eV off, no better than no change), and oxynitrides, the interface's own dipole and the other properties are unchecked.", "properties": {"barrier for holes": {"bar": "missed, with an error in a change of 0.63 eV, where 0.5 was allowed and predicting no change gives 1.03", "least_change_taken_as_resolved": "0.65 eV"}}, "failed": {"barrier for electrons": "an error in a change of 1.63 eV, against a bar of 0.50 and 1.60 for predicting no change"}}, "known_limit": "Against 12 measured cases on GaN and SiC, ten of this method's conduction edges were within about 0.8 eV, as often high as low. MgO's was about 3 eV too low, and that of an oxide of Al and Ti 1.5 eV too high. So a change in the barrier for electrons between insulators was no better than predicting none.", "caveats": ["By our own rule, a cell is partly crystallised if its cations' strongest Bragg peak is over half a perfect crystal's. Glassy ones have 0.15 to 0.4 of it, and some lie between.", "The hybrid's gaps of these glasses can miss those of real films by about 2 eV either way. Silica's is 9.9 eV against a measured 8.9 (Afanas'ev and Stesmans, 2000), and MgO's barriers on GaN are 2.3 eV for holes and 0.1 for electrons, against a measured 1.2 and 2.8 (Supardan and colleagues, 2019)."], "against_photoemission": "This very pair wasn't compared. In the check's SiO₂ on GaN, the barrier for holes is within 0.1 eV of the median of 2 series of measurements (whose values span 1.2 eV). Nitrogen moves the valence edge, and this design may miss by another amount.", "quench_ps": 13.8, "partly_crystallised": false, "strongest_bragg_peak_of_the_cations": 0.193, "barriers_ev": {"electrons": 1.488, "holes": 0.887}, "r2scan_gap_at_one_k_point_ev": 1.799, "largest_force_left_ev_angstrom": 0.053, "structure_from_learned_potential": {"lattice_angstrom": [[9.567, 5.524, 0.0], [-9.567, 5.524, 0.0], [0.0, 0.0, 48.375]], "sites_fractional": [["Ga", 0.9982, 0.5021, 0.5797], ["Ga", 0.1649, 0.8322, 0.5806], ["Ga", 0.9955, 0.9994, 0.5729], ["Ga", 0.1645, 0.3362, 0.5788], ["Ga", 0.3329, 0.6662, 0.5782], ["Ga", 0.3302, 0.164, 0.578], ["Ga", 0.4956, 0.5002, 0.5786], ["Ga", 0.6628, 0.8367, 0.5828], ["Ga", 0.5003, 0.0003, 0.5812], ["Ga", 0.6637, 0.3302, 0.5796], ["Ga", 0.8265, 0.6627, 0.579], ["Ga", 0.8307, 0.1692, 0.5811], ["N", 0.1644, 0.668, 0.5664], ["N", 0.3308, 0.9966, 0.5674], ["N", 0.1636, 0.1671, 0.5665], ["N", 0.3312, 0.4983, 0.5652], ["N", 0.4986, 0.8334, 0.5667], ["N", 0.4977, 0.3329, 0.5659], ["N", 0.6637, 0.6703, 0.5679], ["N", 0.8301, 0.0008, 0.5666], ["N", 0.6644, 0.1667, 0.5662], ["N", 0.8303, 0.4981, 0.5667], ["N", 0.9967, 0.8317, 0.5668], ["N", 0.9956, 0.3342, 0.5668], ["Ga", 0.1664, 0.6666, 0.5262], ["Ga", 0.3339, 0.9989, 0.5266], ["Ga", 0.1678, 0.1684, 0.5253], ["Ga", 0.3334, 0.5, 0.5256], ["Ga", 0.5003, 0.8338, 0.5267], ["Ga", 0.5006, 0.3338, 0.526], ["Ga", 0.666, 0.668, 0.5268], ["Ga", 0.8305, 0.0, 0.5259], ["Ga", 0.6662, 0.1666, 0.5265], ["Ga", 0.8329, 0.4988, 0.5262], ["Ga", 0.0, 0.8316, 0.5256], ["Ga", 0.9986, 0.3331, 0.5265], ["N", 0.0, 0.5, 0.5131], ["N", 0.1667, 0.8333, 0.5131], ["N", 0.0, 0.0, 0.5131], ["N", 0.1667, 0.3333, 0.5131], ["N", 0.3333, 0.6667, 0.5131], ["N", 0.3333, 0.1667, 0.5131], ["N", 0.5, 0.5, 0.5131], ["N", 0.6667, 0.8333, 0.5131], ["N", 0.5, 0.0, 0.5131], ["N", 0.6667, 0.3333, 0.5131], ["N", 0.8333, 0.6667, 0.5131], ["N", 0.8333, 0.1667, 0.5131], ["Ga", 0.0, 0.5, 0.4726], ["Ga", 0.1667, 0.8333, 0.4726], ["Ga", 0.0, 0.0, 0.4726], ["Ga", 0.1667, 0.3333, 0.4726], ["Ga", 0.3333, 0.6667, 0.4726], ["Ga", 0.3333, 0.1667, 0.4726], ["Ga", 0.5, 0.5, 0.4726], ["Ga", 0.6667, 0.8333, 0.4726], ["Ga", 0.5, 0.0, 0.4726], ["Ga", 0.6667, 0.3333, 0.4726], ["Ga", 0.8333, 0.6667, 0.4726], ["Ga", 0.8333, 0.1667, 0.4726], ["N", 0.1667, 0.6667, 0.4594], ["N", 0.3333, 1.0, 0.4594], ["N", 0.1667, 0.1667, 0.4594], ["N", 0.3333, 0.5, 0.4594], ["N", 0.5, 0.8333, 0.4594], ["N", 0.5, 0.3333, 0.4594], ["N", 0.6667, 0.6667, 0.4594], ["N", 0.8333, 1.0, 0.4594], ["N", 0.6667, 0.1667, 0.4594], ["N", 0.8333, 0.5, 0.4594], ["N", 0.0, 0.8333, 0.4594], ["N", 1.0, 0.3333, 0.4594], ["Ga", 0.1667, 0.6667, 0.4189], ["Ga", 0.3333, 1.0, 0.4189], ["Ga", 0.1667, 0.1667, 0.4189], ["Ga", 0.3333, 0.5, 0.4189], ["Ga", 0.5, 0.8333, 0.4189], ["Ga", 0.5, 0.3333, 0.4189], ["Ga", 0.6667, 0.6667, 0.4189], ["Ga", 0.8333, 1.0, 0.4189], ["Ga", 0.6667, 0.1667, 0.4189], ["Ga", 0.8333, 0.5, 0.4189], ["Ga", 0.0, 0.8333, 0.4189], ["Ga", 1.0, 0.3333, 0.4189], ["N", 0.0, 0.5, 0.4057], ["N", 0.1667, 0.8333, 0.4057], ["N", 0.0, 0.0, 0.4057], ["N", 0.1667, 0.3333, 0.4057], ["N", 0.3333, 0.6667, 0.4057], ["N", 0.3333, 0.1667, 0.4057], ["N", 0.5, 0.5, 0.4057], ["N", 0.6667, 0.8333, 0.4057], ["N", 0.5, 0.0, 0.4057], ["N", 0.6667, 0.3333, 0.4057], ["N", 0.8333, 0.6667, 0.4057], ["N", 0.8333, 0.1667, 0.4057], ["Ga", 0.0, 0.5, 0.3653], ["Ga", 0.1667, 0.8333, 0.3653], ["Ga", 0.0, 0.0, 0.3653], ["Ga", 0.1667, 0.3333, 0.3653], ["Ga", 0.3333, 0.6667, 0.3653], ["Ga", 0.3333, 0.1667, 0.3653], ["Ga", 0.5, 0.5, 0.3653], ["Ga", 0.6667, 0.8333, 0.3653], ["Ga", 0.5, 0.0, 0.3653], ["Ga", 0.6667, 0.3333, 0.3653], ["Ga", 0.8333, 0.6667, 0.3653], ["Ga", 0.8333, 0.1667, 0.3653], ["N", 0.1667, 0.6667, 0.352], ["N", 0.3333, 1.0, 0.352], ["N", 0.1667, 0.1667, 0.352], ["N", 0.3333, 0.5, 0.352], ["N", 0.5, 0.8333, 0.352], ["N", 0.5, 0.3333, 0.352], ["N", 0.6667, 0.6667, 0.352], ["N", 0.8333, 1.0, 0.352], ["N", 0.6667, 0.1667, 0.352], ["N", 0.8333, 0.5, 0.352], ["N", 0.0, 0.8333, 0.352], ["N", 1.0, 0.3333, 0.352], ["H", 0.3333, 1.0, 0.3309], ["H", 0.1667, 0.1667, 0.3309], ["H", 0.3333, 0.5, 0.3309], ["H", 0.5, 0.8333, 0.3309], ["H", 0.6667, 0.6667, 0.3309], ["H", 0.6667, 0.1667, 0.3309], ["H", 0.8333, 0.5, 0.3309], ["H", 0.0, 0.8333, 0.3309], ["H", 1.0, 0.3333, 0.3309], ["Ga", 0.9991, 0.4961, 0.9985], ["Ga", 0.1681, 0.8363, 0.0037], ["Ga", 0.9883, 0.9885, 0.9968], ["Ga", 0.1649, 0.3294, 0.9996], ["Ga", 0.3337, 0.6666, 0.0029], ["Ga", 0.3324, 0.1714, 0.0005], ["Ga", 0.4989, 0.5007, 0.002], ["Ga", 0.6646, 0.8323, 0.0016], ["Ga", 0.5006, 0.0013, 0.0041], ["Ga", 0.658, 0.3266, 0.9981], ["Ga", 0.8357, 0.6605, 0.9995], ["Ga", 0.8267, 0.1637, 0.9975], ["N", 0.1633, 0.6647, 0.0136], ["N", 0.3316, 0.0046, 0.0149], ["N", 0.1564, 0.1583, 0.0116], ["N", 0.328, 0.497, 0.0142], ["N", 0.4981, 0.8303, 0.0151], ["N", 0.5, 0.336, 0.0145], ["N", 0.6732, 0.6673, 0.0133], ["N", 0.8333, 0.0019, 0.013], ["N", 0.666, 0.1682, 0.0139], ["N", 0.8307, 0.4917, 0.0117], ["N", 0.9978, 0.83, 0.0133], ["N", 0.9978, 0.3301, 0.0119], ["Ga", 0.1654, 0.6654, 0.0541], ["Ga", 0.3333, 0.0015, 0.0547], ["Ga", 0.1645, 0.1649, 0.0527], ["Ga", 0.3323, 0.4989, 0.0542], ["Ga", 0.5003, 0.8328, 0.0548], ["Ga", 0.5008, 0.3336, 0.054], ["Ga", 0.6683, 0.667, 0.0537], ["Ga", 0.8346, 0.0016, 0.053], ["Ga", 0.6682, 0.1683, 0.0537], ["Ga", 0.8327, 0.4982, 0.0528], ["Ga", 0.9988, 0.8334, 0.0537], ["Ga", 0.9994, 0.3325, 0.0527], ["N", 0.0, 0.5, 0.0669], ["N", 0.1667, 0.8333, 0.0669], ["N", 0.0, 0.0, 0.0669], ["N", 0.1667, 0.3333, 0.0669], ["N", 0.3333, 0.6667, 0.0669], ["N", 0.3333, 0.1667, 0.0669], ["N", 0.5, 0.5, 0.0669], ["N", 0.6667, 0.8333, 0.0669], ["N", 0.5, 0.0, 0.0669], ["N", 0.6667, 0.3333, 0.0669], ["N", 0.8333, 0.6667, 0.0669], ["N", 0.8333, 0.1667, 0.0669], ["Ga", 0.0, 0.5, 0.1074], ["Ga", 0.1667, 0.8333, 0.1074], ["Ga", 0.0, 0.0, 0.1074], ["Ga", 0.1667, 0.3333, 0.1074], ["Ga", 0.3333, 0.6667, 0.1074], ["Ga", 0.3333, 0.1667, 0.1074], ["Ga", 0.5, 0.5, 0.1074], ["Ga", 0.6667, 0.8333, 0.1074], ["Ga", 0.5, 0.0, 0.1074], ["Ga", 0.6667, 0.3333, 0.1074], ["Ga", 0.8333, 0.6667, 0.1074], ["Ga", 0.8333, 0.1667, 0.1074], ["N", 0.1667, 0.6667, 0.1206], ["N", 0.3333, 1.0, 0.1206], ["N", 0.1667, 0.1667, 0.1206], ["N", 0.3333, 0.5, 0.1206], ["N", 0.5, 0.8333, 0.1206], ["N", 0.5, 0.3333, 0.1206], ["N", 0.6667, 0.6667, 0.1206], ["N", 0.8333, 1.0, 0.1206], ["N", 0.6667, 0.1667, 0.1206], ["N", 0.8333, 0.5, 0.1206], ["N", 0.0, 0.8333, 0.1206], ["N", 1.0, 0.3333, 0.1206], ["Ga", 0.1667, 0.6667, 0.1611], ["Ga", 0.3333, 1.0, 0.1611], ["Ga", 0.1667, 0.1667, 0.1611], ["Ga", 0.3333, 0.5, 0.1611], ["Ga", 0.5, 0.8333, 0.1611], ["Ga", 0.5, 0.3333, 0.1611], ["Ga", 0.6667, 0.6667, 0.1611], ["Ga", 0.8333, 1.0, 0.1611], ["Ga", 0.6667, 0.1667, 0.1611], ["Ga", 0.8333, 0.5, 0.1611], ["Ga", 0.0, 0.8333, 0.1611], ["Ga", 1.0, 0.3333, 0.1611], ["N", 0.0, 0.5, 0.1743], ["N", 0.1667, 0.8333, 0.1743], ["N", 0.0, 0.0, 0.1743], ["N", 0.1667, 0.3333, 0.1743], ["N", 0.3333, 0.6667, 0.1743], ["N", 0.3333, 0.1667, 0.1743], ["N", 0.5, 0.5, 0.1743], ["N", 0.6667, 0.8333, 0.1743], ["N", 0.5, 0.0, 0.1743], ["N", 0.6667, 0.3333, 0.1743], ["N", 0.8333, 0.6667, 0.1743], ["N", 0.8333, 0.1667, 0.1743], ["Ga", 0.0, 0.5, 0.2148], ["Ga", 0.1667, 0.8333, 0.2148], ["Ga", 0.0, 0.0, 0.2148], ["Ga", 0.1667, 0.3333, 0.2148], ["Ga", 0.3333, 0.6667, 0.2148], ["Ga", 0.3333, 0.1667, 0.2148], ["Ga", 0.5, 0.5, 0.2148], ["Ga", 0.6667, 0.8333, 0.2148], ["Ga", 0.5, 0.0, 0.2148], ["Ga", 0.6667, 0.3333, 0.2148], ["Ga", 0.8333, 0.6667, 0.2148], ["Ga", 0.8333, 0.1667, 0.2148], ["N", 0.1667, 0.6667, 0.228], ["N", 0.3333, 1.0, 0.228], ["N", 0.1667, 0.1667, 0.228], ["N", 0.3333, 0.5, 0.228], ["N", 0.5, 0.8333, 0.228], ["N", 0.5, 0.3333, 0.228], ["N", 0.6667, 0.6667, 0.228], ["N", 0.8333, 1.0, 0.228], ["N", 0.6667, 0.1667, 0.228], ["N", 0.8333, 0.5, 0.228], ["N", 0.0, 0.8333, 0.228], ["N", 1.0, 0.3333, 0.228], ["H", 0.3333, 1.0, 0.2491], ["H", 0.1667, 0.1667, 0.2491], ["H", 0.3333, 0.5, 0.2491], ["H", 0.5, 0.8333, 0.2491], ["H", 0.6667, 0.6667, 0.2491], ["H", 0.6667, 0.1667, 0.2491], ["H", 0.8333, 0.5, 0.2491], ["H", 0.0, 0.8333, 0.2491], ["H", 1.0, 0.3333, 0.2491], ["O", 0.4834, 0.3276, 0.7232], ["N", 0.8011, 0.1714, 0.9593], ["O", 0.5921, 0.6326, 0.7435], ["O", 0.2413, 0.5483, 0.7138], ["O", 0.4149, 0.1493, 0.9222], ["N", 0.7479, 0.5513, 0.8444], ["Si", 0.5823, 0.6865, 0.7125], ["Nb", 0.6171, 0.0515, 0.701], ["O", 0.1055, 0.9161, 0.7652], ["O", 0.0153, 0.0726, 0.8674], ["O", 0.3457, 0.2302, 0.9651], ["O", 0.5269, 0.0071, 0.6182], ["O", 0.1132, 0.7444, 0.9129], ["O", 0.8935, 0.425, 0.8159], ["Si", 0.1583, 0.3919, 0.7013], ["O", 0.743, 0.0199, 0.7222], ["Si", 0.8821, 0.3253, 0.7242], ["Si", 0.9908, 0.6211, 0.7044], ["O", 0.6368, 0.3274, 0.6178], ["N", 0.1757, 0.4902, 0.9016], ["O", 0.9789, 0.5857, 0.6712], ["O", 0.5023, 0.5443, 0.6943], ["O", 0.4331, 0.5487, 0.8598], ["Nb", 0.9271, 0.578, 0.838], ["Si", 0.5411, 0.5722, 0.9364], ["O", 0.5022, 0.7752, 0.7116], ["O", 0.7121, 0.9266, 0.7757], ["Si", 0.1919, 0.8023, 0.8831], ["Nb", 0.8497, 0.0841, 0.7554], ["O", 0.8195, 0.7636, 0.7812], ["O", 0.7769, 0.0681, 0.8685], ["O", 0.6204, 0.8753, 0.8317], ["O", 0.1223, 0.4001, 0.6691], ["Si", 0.6692, 0.0157, 0.6303], ["O", 0.9407, 0.8094, 0.6645], ["O", 0.8873, 0.6412, 0.9618], ["Si", 0.4189, 0.1714, 0.7366], ["O", 0.4941, 0.5608, 0.9677], ["O", 0.6756, 0.8777, 0.6195], ["Nb", 0.1644, 0.5047, 0.6356], ["O", 0.4232, 0.601, 0.9203], ["O", 0.5988, 0.0938, 0.9048], ["N", 0.9431, 0.9124, 0.9588], ["O", 0.4489, 0.313, 0.6704], ["O", 0.617, 0.3114, 0.9611], ["O", 0.4519, 0.2962, 0.843], ["O", 0.4241, 0.933, 0.6897], ["Nb", 0.3969, 0.1868, 0.8085], ["O", 0.7336, 0.7853, 0.6982], ["O", 0.9495, 0.4911, 0.7241], ["O", 0.9098, 0.308, 0.9074], ["O", 0.1874, 0.3657, 0.9607], ["Si", 0.9278, 0.1408, 0.8508], ["O", 0.4678, 0.9815, 0.9676], ["Nb", 0.9793, 0.6975, 0.64], ["O", 0.7539, 0.2507, 0.7022], ["Si", 0.3395, 0.8515, 0.9539], ["Si", 0.4766, 0.2784, 0.9444], ["O", 0.2688, 0.6731, 0.6633], ["O", 0.1515, 0.3545, 0.616], ["O", 0.3167, 0.6344, 0.6152], ["Si", 0.4206, 0.3771, 0.6985], ["O", 0.3736, 0.8752, 0.9217], ["O", 0.008, 0.2932, 0.7164], ["O", 0.189, 0.8466, 0.9632], ["Si", 0.4333, 0.0312, 0.9068], ["O", 0.4833, 0.4756, 0.6168], ["O", 0.6984, 0.7034, 0.9304], ["O", 0.9519, 0.8766, 0.8271], ["O", 0.5152, 0.4209, 0.9262], ["N", 0.8895, 0.0789, 0.8183], ["N", 0.0186, 0.0958, 0.7536], ["O", 0.4075, 0.1888, 0.7696], ["O", 0.0465, 0.7139, 0.8108], ["O", 0.0442, 0.505, 0.9599], ["O", 0.6678, 0.8628, 0.9649], ["O", 0.3293, 0.1715, 0.6161], ["Nb", 0.0075, 0.7911, 0.9411], ["O", 0.8779, 0.6687, 0.7111], ["Nb", 0.3141, 0.7385, 0.6976], ["O", 0.0035, 0.9375, 0.7126], ["O", 0.0161, 0.3052, 0.8585], ["Nb", 0.6639, 0.5931, 0.7758], ["Nb", 0.371, 0.6353, 0.8838], ["O", 0.5963, 0.2113, 0.8054], ["Si", 0.6647, 0.9017, 0.8637], ["N", 0.7388, 0.4715, 0.7707], ["Nb", 0.7735, 0.8895, 0.8091], ["Nb", 0.7728, 0.1357, 0.9236], ["Si", 0.887, 0.8049, 0.6964], ["Nb", 0.1917, 0.5095, 0.9421], ["O", 0.3165, 0.9685, 0.8817], ["O", 0.2564, 0.0855, 0.7267], ["O", 0.6174, 0.6589, 0.812], ["Si", 0.0194, 0.4041, 0.884], ["O", 0.8307, 0.6422, 0.617], ["O", 0.5053, 0.4183, 0.7993], ["O", 0.3185, 0.6966, 0.9626], ["O", 0.0179, 0.5289, 0.6189], ["O", 0.2612, 0.7136, 0.8699], ["O", 0.1507, 0.7422, 0.7106], ["O", 0.8083, 0.1532, 0.6181], ["Nb", 0.5554, 0.495, 0.8365], ["Si", 0.7796, 0.8655, 0.9436], ["O", 0.0654, 0.7889, 0.8625], ["O", 0.2557, 0.3208, 0.703], ["Nb", 0.7587, 0.3319, 0.7866], ["O", 0.7557, 0.8178, 0.8665], ["N", 0.8361, 0.2603, 0.7576], ["Si", 0.0993, 0.0141, 0.7394], ["O", 0.3121, 0.9763, 0.8109], ["O", 0.5328, 0.8215, 0.8839], ["O", 0.5163, 0.1059, 0.7291], ["O", 0.6686, 0.0303, 0.6644], ["O", 0.9542, 0.8433, 0.9062], ["Nb", 0.4795, 0.3221, 0.6322], ["O", 0.13, 0.818, 0.6187], ["Nb", 0.9475, 0.8823, 0.8686], ["O", 0.9761, 0.5111, 0.8702], ["O", 0.2017, 0.1185, 0.8104], ["O", 0.8002, 0.977, 0.9194], ["Nb", 0.1224, 0.9117, 0.8034]]}, "structure_after_r2scan": {"lattice_angstrom": [[9.567, 5.524, 0.0], [-9.567, 5.524, 0.0], [0.0, 0.0, 48.375]], "sites_fractional": [["Ga", 0.9993, 0.5024, 0.5801], ["Ga", 0.1659, 0.8327, 0.5807], ["Ga", 0.9964, 1.0, 0.5736], ["Ga", 0.1649, 0.3372, 0.5794], ["Ga", 0.3335, 0.6666, 0.5786], ["Ga", 0.3315, 0.1649, 0.5786], ["Ga", 0.4963, 0.5005, 0.579], ["Ga", 0.6634, 0.8363, 0.5828], ["Ga", 0.5014, 0.0003, 0.5817], ["Ga", 0.6648, 0.331, 0.5799], ["Ga", 0.8277, 0.663, 0.5793], ["Ga", 0.8308, 0.1686, 0.5815], ["N", 0.1653, 0.6685, 0.5664], ["N", 0.3321, 0.9978, 0.5676], ["N", 0.1646, 0.168, 0.5668], ["N", 0.3319, 0.4987, 0.5654], ["N", 0.4992, 0.8337, 0.5667], ["N", 0.4985, 0.3335, 0.566], ["N", 0.6646, 0.6701, 0.5679], ["N", 0.8309, 0.001, 0.5666], ["N", 0.665, 0.167, 0.5664], ["N", 0.8315, 0.4987, 0.5668], ["N", 0.9975, 0.8322, 0.5669], ["N", 0.9957, 0.3341, 0.5669], ["Ga", 0.1666, 0.6667, 0.5264], ["Ga", 0.3342, 0.9991, 0.5269], ["Ga", 0.1679, 0.1687, 0.5257], ["Ga", 0.3334, 0.5001, 0.5258], ["Ga", 0.5002, 0.8338, 0.5268], ["Ga", 0.5007, 0.3339, 0.5262], ["Ga", 0.6661, 0.6679, 0.527], ["Ga", 0.8307, 0.0002, 0.5261], ["Ga", 0.6662, 0.1666, 0.5267], ["Ga", 0.833, 0.4989, 0.5264], ["Ga", 0.0, 0.8317, 0.5258], ["Ga", 0.9985, 0.3332, 0.5267], ["N", 0.0, 0.5, 0.5131], ["N", 0.1667, 0.8333, 0.5131], ["N", 0.0, 0.0, 0.5131], ["N", 0.1667, 0.3333, 0.5131], ["N", 0.3333, 0.6667, 0.5131], ["N", 0.3333, 0.1667, 0.5131], ["N", 0.5, 0.5, 0.5131], ["N", 0.6667, 0.8333, 0.5131], ["N", 0.5, 0.0, 0.5131], ["N", 0.6667, 0.3333, 0.5131], ["N", 0.8333, 0.6667, 0.5131], ["N", 0.8333, 0.1667, 0.5131], ["Ga", 0.0, 0.5, 0.4726], ["Ga", 0.1667, 0.8333, 0.4726], ["Ga", 0.0, 0.0, 0.4726], ["Ga", 0.1667, 0.3333, 0.4726], ["Ga", 0.3333, 0.6667, 0.4726], ["Ga", 0.3333, 0.1667, 0.4726], ["Ga", 0.5, 0.5, 0.4726], ["Ga", 0.6667, 0.8333, 0.4726], ["Ga", 0.5, 0.0, 0.4726], ["Ga", 0.6667, 0.3333, 0.4726], ["Ga", 0.8333, 0.6667, 0.4726], ["Ga", 0.8333, 0.1667, 0.4726], ["N", 0.1667, 0.6667, 0.4594], ["N", 0.3333, 1.0, 0.4594], ["N", 0.1667, 0.1667, 0.4594], ["N", 0.3333, 0.5, 0.4594], ["N", 0.5, 0.8333, 0.4594], ["N", 0.5, 0.3333, 0.4594], ["N", 0.6667, 0.6667, 0.4594], ["N", 0.8333, 1.0, 0.4594], ["N", 0.6667, 0.1667, 0.4594], ["N", 0.8333, 0.5, 0.4594], ["N", 0.0, 0.8333, 0.4594], ["N", 1.0, 0.3333, 0.4594], ["Ga", 0.1667, 0.6667, 0.4189], ["Ga", 0.3333, 1.0, 0.4189], ["Ga", 0.1667, 0.1667, 0.4189], ["Ga", 0.3333, 0.5, 0.4189], ["Ga", 0.5, 0.8333, 0.4189], ["Ga", 0.5, 0.3333, 0.4189], ["Ga", 0.6667, 0.6667, 0.4189], ["Ga", 0.8333, 1.0, 0.4189], ["Ga", 0.6667, 0.1667, 0.4189], ["Ga", 0.8333, 0.5, 0.4189], ["Ga", 0.0, 0.8333, 0.4189], ["Ga", 1.0, 0.3333, 0.4189], ["N", 0.0, 0.5, 0.4057], ["N", 0.1667, 0.8333, 0.4057], ["N", 0.0, 0.0, 0.4057], ["N", 0.1667, 0.3333, 0.4057], ["N", 0.3333, 0.6667, 0.4057], ["N", 0.3333, 0.1667, 0.4057], ["N", 0.5, 0.5, 0.4057], ["N", 0.6667, 0.8333, 0.4057], ["N", 0.5, 0.0, 0.4057], ["N", 0.6667, 0.3333, 0.4057], ["N", 0.8333, 0.6667, 0.4057], ["N", 0.8333, 0.1667, 0.4057], ["Ga", 0.0, 0.5, 0.3653], ["Ga", 0.1667, 0.8333, 0.3653], ["Ga", 0.0, 0.0, 0.3653], ["Ga", 0.1667, 0.3333, 0.3653], ["Ga", 0.3333, 0.6667, 0.3653], ["Ga", 0.3333, 0.1667, 0.3653], ["Ga", 0.5, 0.5, 0.3653], ["Ga", 0.6667, 0.8333, 0.3653], ["Ga", 0.5, 0.0, 0.3653], ["Ga", 0.6667, 0.3333, 0.3653], ["Ga", 0.8333, 0.6667, 0.3653], ["Ga", 0.8333, 0.1667, 0.3653], ["N", 0.1667, 0.6667, 0.352], ["N", 0.3333, 1.0, 0.352], ["N", 0.1667, 0.1667, 0.352], ["N", 0.3333, 0.5, 0.352], ["N", 0.5, 0.8333, 0.352], ["N", 0.5, 0.3333, 0.352], ["N", 0.6667, 0.6667, 0.352], ["N", 0.8333, 1.0, 0.352], ["N", 0.6667, 0.1667, 0.352], ["N", 0.8333, 0.5, 0.352], ["N", 0.0, 0.8333, 0.352], ["N", 1.0, 0.3333, 0.352], ["H", 0.3333, 1.0, 0.3309], ["H", 0.1667, 0.1667, 0.3309], ["H", 0.3333, 0.5, 0.3309], ["H", 0.5, 0.8333, 0.3309], ["H", 0.6667, 0.6667, 0.3309], ["H", 0.6667, 0.1667, 0.3309], ["H", 0.8333, 0.5, 0.3309], ["H", 0.0, 0.8333, 0.3309], ["H", 1.0, 0.3333, 0.3309], ["Ga", 0.0027, 0.4978, 0.9979], ["Ga", 0.1718, 0.8379, 0.0033], ["Ga", 0.9917, 0.989, 0.9964], ["Ga", 0.1678, 0.3311, 0.9993], ["Ga", 0.3369, 0.668, 0.0025], ["Ga", 0.3358, 0.1731, 0.0], ["Ga", 0.503, 0.5029, 0.0022], ["Ga", 0.6687, 0.8338, 0.0013], ["Ga", 0.5035, 0.0027, 0.0042], ["Ga", 0.6612, 0.3281, 0.9983], ["Ga", 0.8398, 0.6614, 0.9995], ["Ga", 0.8299, 0.1648, 0.9969], ["N", 0.1668, 0.6663, 0.0133], ["N", 0.3345, 0.0062, 0.0147], ["N", 0.16, 0.1602, 0.0113], ["N", 0.3314, 0.4989, 0.014], ["N", 0.5016, 0.8315, 0.0149], ["N", 0.5024, 0.3371, 0.0145], ["N", 0.6772, 0.6692, 0.0134], ["N", 0.837, 0.0033, 0.0128], ["N", 0.6697, 0.1694, 0.0138], ["N", 0.8341, 0.4926, 0.0118], ["N", 0.0016, 0.8309, 0.0133], ["N", 0.0006, 0.3316, 0.0117], ["Ga", 0.1656, 0.6656, 0.0539], ["Ga", 0.3334, 0.0017, 0.0545], ["Ga", 0.1648, 0.165, 0.0525], ["Ga", 0.3325, 0.4991, 0.0541], ["Ga", 0.5006, 0.8328, 0.0547], ["Ga", 0.5009, 0.3336, 0.054], ["Ga", 0.669, 0.6675, 0.0537], ["Ga", 0.8352, 0.0019, 0.0529], ["Ga", 0.6688, 0.1686, 0.0536], ["Ga", 0.8332, 0.4984, 0.0528], ["Ga", 0.9993, 0.8336, 0.0536], ["Ga", 0.9996, 0.3326, 0.0525], ["N", 0.0, 0.5, 0.0669], ["N", 0.1667, 0.8333, 0.0669], ["N", 0.0, 0.0, 0.0669], ["N", 0.1667, 0.3333, 0.0669], ["N", 0.3333, 0.6667, 0.0669], ["N", 0.3333, 0.1667, 0.0669], ["N", 0.5, 0.5, 0.0669], ["N", 0.6667, 0.8333, 0.0669], ["N", 0.5, 0.0, 0.0669], ["N", 0.6667, 0.3333, 0.0669], ["N", 0.8333, 0.6667, 0.0669], ["N", 0.8333, 0.1667, 0.0669], ["Ga", 0.0, 0.5, 0.1074], ["Ga", 0.1667, 0.8333, 0.1074], ["Ga", 0.0, 0.0, 0.1074], ["Ga", 0.1667, 0.3333, 0.1074], ["Ga", 0.3333, 0.6667, 0.1074], ["Ga", 0.3333, 0.1667, 0.1074], ["Ga", 0.5, 0.5, 0.1074], ["Ga", 0.6667, 0.8333, 0.1074], ["Ga", 0.5, 0.0, 0.1074], ["Ga", 0.6667, 0.3333, 0.1074], ["Ga", 0.8333, 0.6667, 0.1074], ["Ga", 0.8333, 0.1667, 0.1074], ["N", 0.1667, 0.6667, 0.1206], ["N", 0.3333, 1.0, 0.1206], ["N", 0.1667, 0.1667, 0.1206], ["N", 0.3333, 0.5, 0.1206], ["N", 0.5, 0.8333, 0.1206], ["N", 0.5, 0.3333, 0.1206], ["N", 0.6667, 0.6667, 0.1206], ["N", 0.8333, 1.0, 0.1206], ["N", 0.6667, 0.1667, 0.1206], ["N", 0.8333, 0.5, 0.1206], ["N", 0.0, 0.8333, 0.1206], ["N", 1.0, 0.3333, 0.1206], ["Ga", 0.1667, 0.6667, 0.1611], ["Ga", 0.3333, 1.0, 0.1611], ["Ga", 0.1667, 0.1667, 0.1611], ["Ga", 0.3333, 0.5, 0.1611], ["Ga", 0.5, 0.8333, 0.1611], ["Ga", 0.5, 0.3333, 0.1611], ["Ga", 0.6667, 0.6667, 0.1611], ["Ga", 0.8333, 1.0, 0.1611], ["Ga", 0.6667, 0.1667, 0.1611], ["Ga", 0.8333, 0.5, 0.1611], ["Ga", 0.0, 0.8333, 0.1611], ["Ga", 1.0, 0.3333, 0.1611], ["N", 0.0, 0.5, 0.1743], ["N", 0.1667, 0.8333, 0.1743], ["N", 0.0, 0.0, 0.1743], ["N", 0.1667, 0.3333, 0.1743], ["N", 0.3333, 0.6667, 0.1743], ["N", 0.3333, 0.1667, 0.1743], ["N", 0.5, 0.5, 0.1743], ["N", 0.6667, 0.8333, 0.1743], ["N", 0.5, 0.0, 0.1743], ["N", 0.6667, 0.3333, 0.1743], ["N", 0.8333, 0.6667, 0.1743], ["N", 0.8333, 0.1667, 0.1743], ["Ga", 0.0, 0.5, 0.2148], ["Ga", 0.1667, 0.8333, 0.2148], ["Ga", 0.0, 0.0, 0.2148], ["Ga", 0.1667, 0.3333, 0.2148], ["Ga", 0.3333, 0.6667, 0.2148], ["Ga", 0.3333, 0.1667, 0.2148], ["Ga", 0.5, 0.5, 0.2148], ["Ga", 0.6667, 0.8333, 0.2148], ["Ga", 0.5, 0.0, 0.2148], ["Ga", 0.6667, 0.3333, 0.2148], ["Ga", 0.8333, 0.6667, 0.2148], ["Ga", 0.8333, 0.1667, 0.2148], ["N", 0.1667, 0.6667, 0.228], ["N", 0.3333, 1.0, 0.228], ["N", 0.1667, 0.1667, 0.228], ["N", 0.3333, 0.5, 0.228], ["N", 0.5, 0.8333, 0.228], ["N", 0.5, 0.3333, 0.228], ["N", 0.6667, 0.6667, 0.228], ["N", 0.8333, 1.0, 0.228], ["N", 0.6667, 0.1667, 0.228], ["N", 0.8333, 0.5, 0.228], ["N", 0.0, 0.8333, 0.228], ["N", 1.0, 0.3333, 0.228], ["H", 0.3333, 1.0, 0.2491], ["H", 0.1667, 0.1667, 0.2491], ["H", 0.3333, 0.5, 0.2491], ["H", 0.5, 0.8333, 0.2491], ["H", 0.6667, 0.6667, 0.2491], ["H", 0.6667, 0.1667, 0.2491], ["H", 0.8333, 0.5, 0.2491], ["H", 0.0, 0.8333, 0.2491], ["H", 1.0, 0.3333, 0.2491], ["O", 0.4974, 0.3315, 0.7234], ["N", 0.8084, 0.1678, 0.9586], ["O", 0.6037, 0.6417, 0.7443], ["O", 0.2538, 0.5538, 0.7139], ["O", 0.4276, 0.1521, 0.9215], ["N", 0.766, 0.5537, 0.8436], ["Si", 0.5936, 0.6946, 0.7133], ["Nb", 0.6244, 0.0435, 0.702], ["O", 0.1246, 0.9155, 0.7648], ["O", 0.0296, 0.0696, 0.8675], ["O", 0.35, 0.226, 0.9642], ["O", 0.5281, 0.0054, 0.6186], ["O", 0.1273, 0.7452, 0.9131], ["O", 0.9098, 0.4248, 0.8151], ["Si", 0.1714, 0.3969, 0.7016], ["O", 0.7577, 0.0213, 0.7235], ["Si", 0.8902, 0.3196, 0.7238], ["Si", 0.9928, 0.6165, 0.7036], ["O", 0.6405, 0.3297, 0.6179], ["N", 0.1912, 0.4933, 0.9011], ["O", 0.9822, 0.5833, 0.6701], ["O", 0.5139, 0.5516, 0.6952], ["O", 0.4505, 0.5518, 0.86], ["Nb", 0.9448, 0.5773, 0.8374], ["Si", 0.5497, 0.573, 0.9363], ["O", 0.5148, 0.786, 0.7114], ["O", 0.731, 0.9231, 0.7758], ["Si", 0.2064, 0.8027, 0.8832], ["Nb", 0.8656, 0.0845, 0.7566], ["O", 0.8358, 0.7612, 0.7813], ["O", 0.7936, 0.0709, 0.8684], ["O", 0.6351, 0.8818, 0.8309], ["O", 0.1377, 0.405, 0.6692], ["Si", 0.6693, 0.0112, 0.6309], ["O", 0.9469, 0.8103, 0.6646], ["O", 0.8948, 0.6438, 0.9621], ["Si", 0.4324, 0.1744, 0.7367], ["O", 0.5026, 0.5596, 0.9676], ["O", 0.6745, 0.8733, 0.6195], ["Nb", 0.1675, 0.5095, 0.6362], ["O", 0.435, 0.6059, 0.9205], ["O", 0.6118, 0.0965, 0.9039], ["N", 0.9523, 0.914, 0.9583], ["O", 0.4607, 0.321, 0.6708], ["O", 0.6226, 0.3133, 0.9614], ["O", 0.4705, 0.299, 0.8431], ["O", 0.4284, 0.9362, 0.6906], ["Nb", 0.4163, 0.1902, 0.8084], ["O", 0.7452, 0.7919, 0.6989], ["O", 0.9527, 0.4846, 0.7224], ["O", 0.9298, 0.3086, 0.9076], ["O", 0.1941, 0.3688, 0.9606], ["Si", 0.9448, 0.1404, 0.8509], ["O", 0.4733, 0.9822, 0.9677], ["Nb", 0.9829, 0.6991, 0.6399], ["O", 0.7617, 0.2412, 0.7019], ["Si", 0.3461, 0.8533, 0.9536], ["Si", 0.4837, 0.2791, 0.944], ["O", 0.2698, 0.6768, 0.6635], ["O", 0.1512, 0.3579, 0.6162], ["O", 0.3194, 0.6373, 0.6155], ["Si", 0.4343, 0.3841, 0.6993], ["O", 0.3869, 0.8789, 0.9216], ["O", 0.0207, 0.2947, 0.716], ["O", 0.1963, 0.8499, 0.9628], ["Si", 0.4465, 0.0341, 0.9064], ["O", 0.4861, 0.4777, 0.617], ["O", 0.707, 0.7033, 0.9302], ["O", 0.9685, 0.8758, 0.8268], ["O", 0.5231, 0.4218, 0.9259], ["N", 0.906, 0.0777, 0.8184], ["N", 0.0334, 0.0942, 0.7536], ["O", 0.4193, 0.1921, 0.7695], ["O", 0.0666, 0.7156, 0.8108], ["O", 0.0499, 0.5068, 0.9596], ["O", 0.676, 0.8614, 0.9647], ["O", 0.3328, 0.1747, 0.6166], ["Nb", 0.0142, 0.7905, 0.9403], ["O", 0.8787, 0.6627, 0.7102], ["Nb", 0.3191, 0.7421, 0.6979], ["O", 0.0181, 0.9319, 0.7131], ["O", 0.0344, 0.3049, 0.8583], ["Nb", 0.6773, 0.5946, 0.7757], ["Nb", 0.3872, 0.6384, 0.8837], ["O", 0.6102, 0.2101, 0.8047], ["Si", 0.6791, 0.905, 0.8628], ["N", 0.7513, 0.4721, 0.7701], ["Nb", 0.7905, 0.8875, 0.8095], ["Nb", 0.7855, 0.1363, 0.9226], ["Si", 0.8956, 0.8047, 0.6969], ["Nb", 0.1976, 0.5112, 0.9416], ["O", 0.3285, 0.97, 0.8816], ["O", 0.2709, 0.088, 0.7262], ["O", 0.631, 0.6602, 0.812], ["Si", 0.0356, 0.4039, 0.8836], ["O", 0.8325, 0.6434, 0.6172], ["O", 0.5206, 0.4197, 0.7997], ["O", 0.3238, 0.6979, 0.9624], ["O", 0.0198, 0.5313, 0.6188], ["O", 0.2766, 0.7161, 0.8697], ["O", 0.1519, 0.739, 0.7101], ["O", 0.8081, 0.149, 0.6184], ["Nb", 0.5725, 0.4976, 0.8368], ["Si", 0.7881, 0.8659, 0.9432], ["O", 0.0805, 0.7883, 0.8624], ["O", 0.2695, 0.3266, 0.7039], ["Nb", 0.7735, 0.3342, 0.7862], ["O", 0.7702, 0.8208, 0.8642], ["N", 0.8493, 0.2609, 0.7575], ["Si", 0.1147, 0.0132, 0.7395], ["O", 0.3333, 0.9774, 0.81], ["O", 0.5491, 0.8253, 0.8835], ["O", 0.5297, 0.1071, 0.7299], ["O", 0.6701, 0.0211, 0.6648], ["O", 0.9576, 0.8342, 0.9057], ["Nb", 0.4841, 0.3253, 0.6325], ["O", 0.1335, 0.8214, 0.6186], ["Nb", 0.9612, 0.8791, 0.8676], ["O", 0.9897, 0.5089, 0.8698], ["O", 0.2185, 0.115, 0.8111], ["O", 0.8088, 0.9758, 0.9187], ["Nb", 0.1444, 0.912, 0.8029]]}, "definitions": "The barrier for holes is the channel's valence edge less the insulator's, and that for electrons is the insulator's conduction edge less the channel's. By our own rule, the glass's valence edge passes over one filled level for every 20 anions, which in oxides usually puts it 0.2 to 0.7 eV under the highest, and with nitrogen can put it further. Its conduction edge passes over up to as many empty levels that are spread over fewer than ten atoms.", "run_times": ["r²SCAN and HSE06 on the channel's crystal (4 atoms): 11 s on 16 vCPUs (Intel Xeon).", "melt, quench and vibrations of the glass with PET-MAD, 6 runs (107 atoms): 1,673 to 2,183 s each on 4 vCPUs (AMD EPYC).", "r²SCAN relaxation of the glass in the DFT code, 6 runs (107 atoms): 275 to 1,195 s each on 16 vCPUs (Intel Xeon).", "levels of the glass in the DFT code, once with HSE06 and twice with dielectric-dependent PBE0, 6 runs (107 atoms): 284 to 1,560 s each on 16 vCPUs (Intel Xeon).", "melt and quench of the insulator on the channel with PET-MAD, 10 runs (290 atoms): 813 to 2,011 s each on 16 vCPUs (AMD EPYC, Intel Xeon).", "r²SCAN relaxation of the stack in the DFT code, 10 runs (380 atoms): 601 to 1,205 s each on 16 vCPUs (Intel Xeon)."]}